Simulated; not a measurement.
{"formula": "Sr2CoGaN", "space_group": "P4/mmm", "property": "magnetic ground state among collinear orders", "method": {"name": "r²SCAN", "program": "dft", "known_error": "On metals of V to Ni other than oxides and halides in our tests, it told rightly whether a magnet has a net moment or is an antiferromagnet in 82 of 96, made strong magnets' net moments 14% too large on average, and gave moments to 13 of 22 that have no magnetic order. Its competing phases and elements may have used any of our builds. Put on one zero, their energies agreed within 0.13 meV per atom in nine of ten, but about one magnetic run in fifty ended in another state."}, "notes": ["The moments are spins alone, and a site's is that within a sphere whose radius is about 0.4 of its atom's shortest bond.", "Plain r²SCAN's moments in the antiferromagnetic metals that we tested were about right where the measured ones are large, but 1 to 2 μB too high where those are about 2 μB or less. Plain r²SCAN also gives moments, small or large, to many metals that have no magnetic order.", "r²SCAN puts the magnetic metals Cr, Fe and Co too low in energy beside many of their compounds, so this crystal's energy above the hull may be too high."], "caution": "Some of these results are doubtful; see the notes after them.", "structure": {"cell": {"a": 5.514, "c": 3.57}, "sites": [["Sr", "2e", 0, 0.5, 0.5], ["Co", "1a", 0, 0, 0], ["Ga", "1c", 0.5, 0.5, 0], ["N", "1b", 0, 0, 0.5]], "relaxed_in": "r²SCAN", "starting_structure": "a calculated one from the Alexandria database"}, "values": {"magnetic_order": "antiferromagnetic", "kind_of_order_is_decided_in_this_method": true, "net_moment_μB_per_formula_unit": 0.0, "site_moments_μB": {"Co": [1.62, -1.62], "Ga": [0.38, -0.38]}, "list_of_orders": [{"order": "the ground state's order (spins opposed in all of the Co–Co pairs at 3.52 Å and none at 5.46 Å)", "energy_meV_per_magnetic_atom": -324}, {"order": "spins opposed in all of the Co–Co pairs at 3.52 Å and 1/4 at 5.46 Å", "energy_meV_per_magnetic_atom": -281}, {"order": "spins opposed in all of the Co–Co pairs at 3.52 Å and all at 5.46 Å", "energy_meV_per_magnetic_atom": -280}, {"order": "spins opposed in all of the Co–Co pairs at 3.52 Å and 3/4 at 5.46 Å", "energy_meV_per_magnetic_atom": -269}, {"order": "parallel spins (0.4 μB on Co)", "energy_meV_per_magnetic_atom": 0}]}, "ground_state": {"method": "r²SCAN", "program": "dft", "energy_above_hull_meV_per_atom": 116}, "notes_on_the_results": {"notes": ["By their coarse meshes of k-points, the list's energies can be several meV off.", "Spins are opposed in all of the Co–Co pairs at 3.57 Å. The spins form alternating (001) layers, 3.6 Å apart. The pairs that N bridges at over 140° are Co–N–Co at 3.57 Å (180°), all opposed.", "This is the lowest state found from 12 collinear starts. The list's distances and energies, per Co, are from rougher runs with fewer k-points, on the structure relaxed from parallel spins. With the two compared states relaxed and with the full k-points, this state lies 342 meV per Co below parallel spins. The list leaves out further states, from −253 up."]}}